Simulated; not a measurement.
{"formula": "Ni4PtGa3", "space_group": "Pmma", "property": "orbital make-up of the electronic states", "method": {"name": "r²SCAN, with Löwdin's projections of the states", "program": "our DFT code", "known_error": "In our tests on 61 crystals, our DFT code and VASP agreed within 0.05 eV on a centre and 1 point on a share nine times in ten, but another choice of orbitals often changes a share by 10 to 60% of itself, and typically moves a centre by 0.1 eV, or by 0.3 for an early metal's d and 0.7 for a metal's p."}, "notes": ["Our DFT code projects the states on free atoms' orbitals, made orthogonal by Löwdin's method, and our own script averages over energy, so counts and shares are approximate.", "A shell's centre is the mean energy of the middle 80% of its filled states, over all its element's atoms, and its marks are the means around their 10% and 90% points. Its count includes its share of the bonds, so a formally empty shell has one too.", "Energies are from the Fermi level, and states are counted down to −12 eV, or −17 for Ga 4s and Ga 4p. A shell may have gaps between its marks, so its centre is a mean and needn't be a level. Weight in a distant band can pull a mark far out, and the centre too.", "Densities of states are of both spins, and are converged to about 5%, except beside narrow peaks and in dips. Those at the Fermi level are averaged over about 0.1 eV, so beside a steep edge they take in its tail.", "The rest of the states lies in shells that aren't named, such as most elements' outer s, or in no orbital, as between the atoms. Most metals' empty p shells aren't projected on, so their neighbours' counts and shares take in part of that weight.", "These states are calculated without spin–orbit coupling, which would split Pt 5d."], "structure": {"cell": {"a": 8.386, "b": 5.398, "c": 4.333}, "sites": [["Ni", "4g", 0, 0.2624, 0], ["Ni", "4k", 0.25, 0.2587, 0.3649], ["Pt", "2c", 0, 0, 0.5], ["Ga", "2d", 0, 0.5, 0.5], ["Ga", "2e", 0.25, 0, 0.8805], ["Ga", "2f", 0.25, 0.5, 0.8913]], "relaxed_in": "r²SCAN", "starting_structure": "a calculated one from the Alexandria database"}, "values": {"filled_shells": {"Ni 3d": {"electrons_per_atom": 8.9, "centre_eV": -1.95, "lower_mark_eV": -3.9, "upper_mark_eV": -0.8}, "Pt 5d": {"electrons_per_atom": 9.0, "centre_eV": -3.7, "lower_mark_eV": -5.6, "upper_mark_eV": -0.9}, "Ga 4s": {"electrons_per_atom": 1.1, "centre_eV": -7.69, "lower_mark_eV": -10.7, "upper_mark_eV": -3.0}, "Ga 4p": {"electrons_per_atom": 2.4, "centre_eV": -4.69, "lower_mark_eV": -8.9, "upper_mark_eV": -1.5}}, "states_at_the_fermi_level_per_eV_per_atom": 0.55, "mean_states_per_eV_per_atom_in_ranges_from_the_fermi_level": {"−1.5 to 0 eV": 1.34, "−0.3 to 0 eV": 0.57, "0 to 0.3 eV": 0.53, "0 to 1.5 eV": 0.39}, "shares_at_the_fermi_level_percent": {"Ni 3d": 63, "Ga 4p": 17, "Pt 5d": 10, "Ga 4s": 3, "the rest": 6}, "states_at_the_fermi_level_per_eV_per_atom_of_its_element": {"Ni 3d": 0.69, "Pt 5d": 0.45, "Ga 4s": 0.04, "Ga 4p": 0.25}}, "ground_state": {"method": "r²SCAN", "program": "our DFT code", "energy_above_hull_meV_per_atom": 88, "magnetic_order": "none"}, "notes_on_the_results": {"notes": ["Within 1.5 eV of the Fermi level the density of states, per eV and atom and averaged over about 0.1 eV, is highest (2.69) at −1.35 eV. It stays above half of that from −1.98 to −1.02 eV, which reaches beyond those 1.5 eV. Within 1.5 eV of the Fermi level it is lowest (0.27) at the upper end of that range."]}, "run_times": {"this_property": ["Our DFT code, r²SCAN single point with density of states (16 atoms, 280 k-points, 1,440-point k-mesh for the density of states): 1.8 min on 16 vCPUs (Intel Xeon)."]}}